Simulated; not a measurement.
{"formula": "La2Bi4O9", "space_group": "C2", "property": "second-order optical susceptibility", "method": {"name": "r²SCAN perturbation theory to third order, for the electrons at low frequency with the ions held", "program": "The DFT code, with our own scripts for the figures over directions", "known_error": "In our tests on 17 crystals with gaps over 1.5 eV in r²SCAN, a main entry was typically 15% from the one measured with infrared light and at worst 3 times it, in NaNO₂, and small entries were far rougher."}, "notes": ["The response has local fields but no excitons, and keeps r²SCAN's own gap, which is about 2.0 eV on its k-mesh, though a mesh can miss the band edges.", "d is half of χ⁽²⁾, in Voigt's notation with x along a, y along b and z normal to both. Symmetry, and Kleinman's at low frequency, gives the entries that aren't listed, and all change sign in the inverted crystal.", "A powder's d is Kurtz and Perry's root mean square over orientations, which ignores phase matching. The largest d is a size, without its sign.", "Where a cation has a lone pair, as Pb, Bi and Sn can, r²SCAN can greatly overstate the polar distortion, as it did in PbTiO₃ and Sn₂P₂S₆.", "The tests that give the known error had no compound of Bi.", "The values leave out spin–orbit coupling.", "The remaining notes are on the crystal's structure and ground state.", "The gap in r²SCAN is typically 20 to 30% too narrow, by our tests."], "structure": {"cell": {"a": 18.259, "b": 4.041, "c": 6.92, "beta": 97.52}, "sites": [["La", "4c", 0.2437, 0, 0.751], ["Bi", "4c", 0.0774, 0.5328, 0.8745], ["Bi", "4c", 0.0857, 0.997, 0.347], ["O", "2a", 0, 0.9271, 0], ["O", "4c", 0.1024, 0.9452, 0.6813], ["O", "4c", 0.1066, 0.5106, 0.2102], ["O", "4c", 0.1959, 0.4992, 0.9106], ["O", "4c", 0.2016, 0.0071, 0.3874]], "relaxed_in": "r²SCAN", "starting_structure": "a calculated one from the Alexandria database"}, "values": {"powder_d_pm_per_V": 6.65, "largest_d_with_pump_and_harmonic_polarised_alike_pm_per_V": 12.6, "light_polarised_for_that_d": "along b", "d_pm_per_V": {"d22": -12.6, "d23": -2.9, "d16": -2.19, "d14": 1.27}, "refractive_indices_for_light_polarised": {"at θ = 84° from z and φ = 0° from x": 2.302, "along b": 2.341, "at θ = 6° from z and φ = 180° from x": 2.392}, "miller_ratio_pm_per_V": 0.073}, "ground_state": {"method": "r²SCAN", "program": "dft", "energy_above_hull_meV_per_atom": 58, "magnetic_order": "none"}, "notes_on_the_results": {"notes": ["Miller's ratio is the powder's d over the cube of the mean linear susceptibility. The run bounds its own numerical error at 0.06 pm/V in an entry of d."]}, "run_times": {"this_property": ["r²SCAN DFPT Raman tensors and χ⁽²⁾ with their ground state (15 atoms, 48 k-points, 243-point k-mesh for the density and further k-points of its own for the field's response): 1.7 min on 16 vCPUs (AMD EPYC)."]}}